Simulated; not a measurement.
{"formula": "MnGeOSe", "space_group": "P4/nmm", "property": "orbital make-up of the electronic states", "method": {"name": "r²SCAN+rVV10, with Löwdin's projections of the states", "program": "our DFT code", "known_error": "In our tests on 61 crystals, our DFT code and VASP agreed within 0.05 eV on a centre and 1 point on a share nine times in ten, but another choice of orbitals often changes a share by 10 to 60% of itself, and typically moves a centre by 0.1 eV, or by 0.3 for an early metal's d and 0.7 for a metal's p."}, "notes": ["Our DFT code projects the states on free atoms' orbitals, made orthogonal by Löwdin's method, and our own script averages over energy, so counts and shares are approximate.", "A shell's centre is the mean energy of the middle 80% of its filled states, over all its element's atoms, and its marks are the means around their 10% and 90% points. Its count includes its share of the bonds, so a formally empty shell has one too.", "What a shell has below the lowest energy that is counted, as in the 2s bands of N, O and F, is left out, so its count can be short.", "Energies are from the valence-band top, and states are counted down to −12 eV, or −17 for Ge 4s. A shell may have gaps between its marks, so its centre is a mean and needn't be a level. Weight in a distant band can pull a mark far out, and the centre too.", "The shares of the highest filled and the lowest empty state are means over any states that are degenerate with them. Those within 0.3 eV can differ, since a flatter band nearby can outweigh that state.", "The rest of the states lies in shells that aren't named, such as most elements' outer s, or in no orbital, as between the atoms. Most metals' empty p shells aren't projected on, so their neighbours' counts and shares take in part of that weight.", "These states are calculated without spin–orbit coupling, which would split Se 4p.", "The remaining notes are on the crystal's structure and ground state.", "Without a U, the gap in r²SCAN+rVV10 of a compound with moments on an open d shell can be several times too narrow.", "r²SCAN+rVV10 can choose the wrong magnetic order, or give one to a crystal that really has none."], "caution": "The crystal's structure or ground state is in some doubt; see the notes after the results.", "values": {"filled_shells": {"Mn 3d": {"electrons_per_atom": 5.3, "centre_eV": -3.01, "lower_mark_eV": -4.9, "upper_mark_eV": -1.2}, "Ge 4s": {"electrons_per_atom": 1.7, "centre_eV": -6.91, "lower_mark_eV": -9.1, "upper_mark_eV": -1.8}, "Ge 4p": {"electrons_per_atom": 1.4, "centre_eV": -4.35, "lower_mark_eV": -5.8, "upper_mark_eV": -1.7}, "O 2p": {"electrons_per_atom": 5.0, "centre_eV": -4.83, "lower_mark_eV": -8.4, "upper_mark_eV": -2.8}, "Se 4p": {"electrons_per_atom": 4.8, "centre_eV": -3.03, "lower_mark_eV": -5.6, "upper_mark_eV": -1.0}}, "shares_within_0.3_eV_of_the_valence_band_top_percent": {"Se 4p": 60, "Mn 3d": 31, "Ge 4p": 6, "O 2p": 1, "the rest": 2}, "shares_within_0.3_eV_of_the_conduction_band_bottom_percent": {"Ge 4p": 65, "Mn 3d": 12, "O 2p": 7, "Se 4p": 4, "the rest": 11}, "shares_of_the_highest_filled_state_percent": {"Se 4p": 68, "Mn 3d": 31, "the rest": 1}, "shares_of_the_lowest_empty_state_percent": {"Ge 4p": 57, "O 2p": 15, "Mn 3d": 14, "the rest": 14}}, "structure": {"origin_choice": 2, "cell": {"a": 5.068, "c": 6.563}, "sites": [["Mn", "2c", 0.25, 0.25, 0.1238], ["Ge", "2c", 0.25, 0.25, 0.6788], ["O", "2c", 0.25, 0.25, 0.4208], ["Se", "2a", 0.75, 0.25, 0]], "relaxed_in": "r²SCAN+rVV10", "starting_structure": "a calculated one from the Open Quantum Materials Database"}, "ground_state": {"method": "r²SCAN+rVV10", "program": "our DFT code", "energy_above_hull_meV_per_atom": 444, "magnetic_order": "antiferromagnetic"}, "notes_on_the_results": {"notes": ["The remaining notes are on the crystal's structure and ground state.", "Another structure of this formula, one from OQMD in space group Pca2_1, lies 267 meV per atom below the crystal.", "In its magnetic order, a distortion strains the crystal by up to 0.2%, which is averaged out in the structure that is given."]}, "run_times": {"this_property": ["Our DFT code, r²SCAN+rVV10 single point with density of states (16 atoms, 80 k-points, 576-point k-mesh for the density of states, spin-polarised): 42 s on 16 vCPUs (AMD EPYC)."]}}